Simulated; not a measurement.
{"formula": "Ag2CdSiTe2Se2", "space_group": "Fmm2", "property": "phonon spectrum", "method": {"name": "harmonic phonons by finite displacements in r²SCAN+rVV10", "program": "The DFT code for the forces and phonopy 4.13 for the dynamical matrices, with our own scripts for the force constants, their interpolation and the sums", "known_error": "In our tests of r²SCAN on insulators without moments, the highest optical frequency at Γ, without any longitudinal shift, was typically 1.3% from the measured one (91 crystals) and the entropy at 298 K 1.2% (62), with nine in ten within about 6 and 4%, but one soft polar mode was 30% too low. Those tests had phonopy's usual interpolation, and not this one, which hasn't been tested against measurement. It's least sure for the softest sound waves, which it can make too stiff or too soft, and so for the displacements, above all in layers, chains or molecules."}, "notes": ["The force constants are from frozen waves at 5 distinct wavevectors, on a superlattice that is at least 12 Å across.", "The LO–TO splitting is from Born charges and ε∞ found by perturbation theory with r²SCAN.", "The optical frequencies at Γ are without the shift of the longitudinal modes.", "The sums over the modes are given whether or not the crystal survives to each temperature, and leave out anharmonicity and thermal expansion.", "An instability between the calculated wavevectors could be missed, as could a weak one to a uniform strain.", "The Debye temperature is that of a Debye spectrum with the same mean frequency, and can lie far from the usual one, which rests on the sound waves.", "Wavevectors q are in the reciprocal axes of the conventional cell.", "The values leave out spin–orbit coupling.", "The remaining notes are on the crystal's structure and ground state.", "r²SCAN+rVV10 puts Cu's and Ag's filled d levels too high, so such a compound's gap is typically 0.6 to 1.1 eV too narrow, and can close."], "values": {"has_imaginary_modes": false, "highest_frequency_cm-1": 390, "optical_frequencies_at_gamma_cm-1": [18, 25, 35, 59, 61, 63, 116, 118, 119, 133, 139, 141, 148, 160, 163, 168, 178, 188, 341, 365, 380], "highest_longitudinal_frequency_at_gamma_cm-1": 390, "frequencies_at_zone_boundary_cm-1": {"q = (0, 1, 0)": [14, 32, 32, 32, 32, 46, 50, 59, 95, 107, 117, 123, 128, 144, 146, 146, 152, 163, 163, 178, 191, 348, 384, 388], "q = (0, 0, 1)": [17, 21, 23, 29, 33, 51, 55, 59, 83, 96, 121, 124, 139, 145, 145, 147, 157, 162, 167, 171, 188, 348, 373, 389], "q = (1, 0, 0)": [17, 29, 31, 34, 34, 43, 50, 50, 97, 113, 115, 121, 127, 137, 144, 146, 162, 166, 167, 173, 190, 360, 371, 389], "q = (1/2, 1/2, 1/2)": [23, 28, 30, 34, 44, 56, 62, 66, 90, 100, 112, 117, 131, 135, 139, 153, 158, 166, 172, 173, 190, 350, 371, 378]}, "dispersion_cm-1": {"(ζ, 0, 0)": {"ζ = 0": [0, 0, 0, 18, 25, 35, 59, 62, 63, 118, 119, 128, 133, 141, 142, 148, 163, 163, 168, 178, 188, 341, 380, 381], "ζ = 1/4*": [14, 19, 24, 25, 35, 36, 57, 59, 67, 116, 120, 125, 133, 134, 146, 148, 157, 168, 169, 177, 190, 343, 377, 380], "ζ = 1/2*": [23, 27, 32, 33, 36, 47, 51, 65, 76, 112, 115, 121, 131, 135, 146, 148, 157, 167, 171, 175, 191, 350, 376, 379], "ζ = 3/4*": [24, 27, 31, 34, 42, 45, 48, 54, 92, 110, 115, 121, 128, 136, 146, 147, 160, 166, 169, 174, 190, 357, 373, 384], "ζ = 1": [17, 29, 31, 34, 34, 43, 50, 50, 97, 113, 115, 121, 127, 137, 144, 146, 162, 166, 167, 173, 190, 360, 371, 389]}, "(0, ζ, 0)": {"ζ = 0": [0, 0, 0, 18, 26, 35, 60, 61, 63, 116, 118, 123, 133, 139, 141, 154, 160, 163, 171, 178, 188, 352, 365, 380], "ζ = 1/4*": [13, 16, 21, 31, 34, 36, 58, 60, 65, 117, 119, 119, 135, 135, 138, 156, 158, 163, 173, 177, 188, 352, 368, 378], "ζ = 1/2*": [18, 28, 30, 36, 36, 51, 52, 66, 72, 110, 119, 120, 132, 136, 141, 152, 157, 163, 173, 175, 188, 351, 374, 378], "ζ = 3/4*": [17, 32, 33, 34, 39, 47, 50, 60, 88, 108, 119, 121, 132, 136, 144, 150, 156, 161, 167, 177, 190, 349, 381, 384], "ζ = 1": [14, 32, 32, 32, 32, 46, 50, 59, 95, 107, 117, 123, 128, 144, 146, 146, 152, 163, 163, 178, 191, 348, 384, 388]}, "(0, 0, ζ)": {"ζ = 0": [0, 0, 0, 18, 25, 35, 59, 61, 63, 116, 119, 123, 133, 139, 141, 148, 160, 165, 168, 178, 188, 341, 365, 390], "ζ = 1/4*": [9, 10, 20, 22, 26, 33, 59, 60, 63, 117, 120, 121, 135, 139, 142, 148, 160, 165, 168, 177, 188, 342, 366, 390], "ζ = 1/2*": [16, 17, 25, 28, 29, 42, 57, 60, 64, 114, 119, 122, 139, 139, 143, 147, 158, 164, 167, 175, 188, 344, 369, 389], "ζ = 3/4*": [20, 21, 21, 28, 32, 50, 55, 59, 73, 105, 121, 123, 139, 143, 145, 147, 157, 163, 167, 172, 188, 347, 372, 389], "ζ = 1": [17, 21, 23, 29, 33, 51, 55, 59, 83, 96, 121, 124, 139, 145, 145, 147, 157, 162, 167, 171, 188, 348, 373, 389]}}, "density_of_states": {"bin_width_cm-1": 20, "percent_of_modes": [2, 17, 11, 4, 3, 11, 11, 11, 13, 4, 0, 0, 0, 0, 0, 0, 0, 4, 6, 3]}, "mean_frequency_cm-1": 136, "mean_frequency_by_element_cm-1": {"Ag": 78, "Cd": 88, "Si": 330, "Te": 112, "Se": 146}, "debye_temperature_of_the_mean_frequency_K": 261, "widest_gap_cm-1": 150, "branch_groups": [{"branches": 20, "range_cm-1": [0, 178], "kinetic_energy_percent": {"Ag": 30, "Te": 28, "Se": 25, "Cd": 15}}, {"branches": 1, "range_cm-1": [187, 191], "kinetic_energy_percent": {"Se": 71, "Te": 22}}, {"branches": 3, "range_cm-1": [341, 390], "kinetic_energy_percent": {"Si": 86}}], "zero_point_energy_meV_per_atom": 25.3, "vibrational_free_energy_meV_per_atom": {"50 K": 23, "100 K": 15, "200 K": -14, "298 K": -54, "600 K": -220, "1000 K": -500}, "vibrational_entropy_J_per_K_mol_atoms": {"50 K": 9.9, "100 K": 20.3, "200 K": 34.5, "298 K": 43.7, "600 K": 60.7, "1000 K": 73.3}, "isochoric_heat_capacity_J_per_K_mol_atoms": {"50 K": 11.6, "100 K": 18.1, "200 K": 22.4, "298 K": 23.7, "600 K": 24.6, "1000 K": 24.8}, "isochoric_specific_heat_at_298_K_J_per_g_K": 0.246, "mean_on_site_force_constant_N_per_m": {"Ag": 54, "Cd": 69, "Si": 196, "Te": 123, "Se": 123}, "rms_displacement_along_one_axis_at_298_K_Å": {"Ag": 0.209, "Cd": 0.167, "Si": 0.114, "Te": 0.15, "Se": 0.142}, "rms_displacement_along_one_axis_at_0_K_Å": {"Ag": 0.057, "Cd": 0.051, "Si": 0.051, "Te": 0.044, "Se": 0.048}, "rms_displacement_by_axis_at_298_K_Å": {"Ag": {"a": 0.227, "b": 0.2, "c": 0.2}, "Cd": {"a": 0.172, "b": 0.152, "c": 0.178}, "Si": {"a": 0.114, "b": 0.114, "c": 0.114}, "Te": {"a": 0.183, "b": 0.124, "c": 0.136}, "Se": {"a": 0.125, "b": 0.162, "c": 0.138}}}, "structure": {"cell": {"a": 8.439, "b": 8.712, "c": 12.215}, "sites": [["Ag", "8b", 0.25, 0.25, 0], ["Cd", "4a", 0, 0, 0.2311], ["Si", "4a", 0, 0, 0.7289], ["Te", "8c", 0, 0.2275, 0.8553], ["Se", "8d", 0.2205, 0, 0.6175]], "relaxed_in": "r²SCAN+rVV10", "starting_structure": "a calculated one from the Open Quantum Materials Database"}, "ground_state": {"method": "r²SCAN+rVV10", "program": "dft", "energy_above_hull_meV_per_atom": 70, "magnetic_order": "none"}, "notes_on_the_results": {"notes": ["For the interpolation, each force constant, apart from the dipoles' part, which is summed by Ewald's method, is shared among its pair's periodic images, with weights that fall as the seventh power of their distance, and the shares are then adjusted to meet Born and Huang's conditions of rotational invariance and zero stress. That leaves the modes at the superlattice's own wavevectors as they were calculated.", "The zone's boundary is listed only where a wave doubles the cell. The softest mode there has 61% of its kinetic energy on Ag and 31% on Te. Ag moves furthest.", "The dispersion's lines are in the reciprocal axes of the conventional cell, and run from Γ up to the wave that doubles the primitive cell. A point with * is interpolated, which is least sure for the lowest branches, and can make a real mode imaginary, or an imaginary one real. At ζ = 0 the longitudinal modes have their shift for that direction."]}, "run_times": {"this_property": ["r²SCAN+rVV10 single point (8 atoms, 256 k-points): 37 s on 4 vCPUs (AMD EPYC).", "r²SCAN+rVV10 single point, 62 runs: from 18 s (8 atoms, 256 k-points) to 54 s (16 atoms, 128 k-points) on 16 vCPUs, summing to 39 min.", "r²SCAN DFPT permittivity and Born charges with their ground state (8 atoms, 180 k-points, further k-points of its own for the field's response): 79 s on 16 vCPUs (AMD EPYC).", "phonopy, phonon spectrum and thermal properties from given force constants (8 atoms): 2 s on 4 vCPUs (Intel Xeon).", "phonopy, phonon spectrum and thermal properties from given force constants (8 atoms): 10 s on 1 vCPU (Intel Xeon).", "phonopy, phonon density of states from given force constants (8 atoms): 4 s on 1 vCPU (Intel Xeon).", "phonopy, phonon dispersion from given force constants (8 atoms): 1 s on 1 vCPU (Intel Xeon).", "Together these used 11 vCPU-hours."]}}